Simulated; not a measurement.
{"formula": "KB5O6(OH)4·2H2O", "space_group": "Aea2", "property": "electric field gradients and quadrupole couplings", "method": {"name": "r²SCAN+rVV10", "program": "dft", "known_error": "In our tests on 74 crystals, 83 quadrupole couplings of various elements lay typically 10% from the measured ones, and within 25% four times in five, though small ones can be far off."}, "notes": ["The gradients are for atoms at rest. Vzz is the tensor's principal value of largest size. A coupling is the size of eQVzz/h, for the isotope's tabulated quadrupole moment Q (Stone, IAEA, INDC(NDS)-0833, 2021). A site's number counts its element's sites in the structure's order.", "Our tests had no ²H. Where water or a CH₃, NH₃ or NH₄ group turns, a measured coupling is an average, and can be far smaller.", "The remaining notes are on the crystal's structure and ground state.", "The gap in r²SCAN+rVV10 is typically 20 to 30% too narrow, by our tests."], "caution": "Some of these results are doubtful; see the notes after them.", "structure": {"cell": {"a": 10.951, "b": 11.071, "c": 8.826}, "sites": [["K", "4a", 0, 0, -0.0017], ["H", "8b", 0.0119, 0.2427, 0.2699], ["H", "8b", 0.0237, 0.3566, 0.1639], ["H", "8b", 0.1609, 0.1721, 0.7295], ["H", "8b", 0.251, 0.3147, 0.1442], ["B", "4a", 0, 0, 0.4025], ["B", "8b", 0.1909, 0.0949, 0.3071], ["B", "8b", 0.2067, 0.4454, 0.9996], ["O", "8b", 0.0145, 0.1736, 0.7571], ["O", "8b", 0.0672, 0.0855, 0.3051], ["O", "8b", 0.0836, 0.4305, 1.0003], ["O", "8b", 0.215, 0.3851, 0.5917], ["O", "8b", 0.2379, 0.0268, 0.9031], ["O", "8b", 0.2486, 0.1742, 0.2135]], "relaxed_in": "r²SCAN+rVV10", "starting_structure": "a calculated one from the Materials Project"}, "values": {"sites": {"K": {"Vzz_1e21_V_per_m2": 1.89, "asymmetry": 0.73, "isotope": "39K", "quadrupole_coupling_size_MHz": 2.76, "highest_NQR_line_MHz": 1.5}, "H1": {"Vzz_1e21_V_per_m2": 3.59, "asymmetry": 0.11, "isotope": "2H", "quadrupole_coupling_size_MHz": 0.248, "highest_NQR_line_MHz": 0.193}, "H2": {"Vzz_1e21_V_per_m2": 3.37, "asymmetry": 0.12, "isotope": "2H", "quadrupole_coupling_size_MHz": 0.233, "highest_NQR_line_MHz": 0.181}, "H3": {"Vzz_1e21_V_per_m2": 2.58, "asymmetry": 0.1, "isotope": "2H", "quadrupole_coupling_size_MHz": 0.178, "highest_NQR_line_MHz": 0.138}, "H4": {"Vzz_1e21_V_per_m2": 3.35, "asymmetry": 0.09, "isotope": "2H", "quadrupole_coupling_size_MHz": 0.231, "highest_NQR_line_MHz": 0.179}, "B1": {"Vzz_1e21_V_per_m2": -0.26, "asymmetry": 0.08, "Vzz_axis": "at 55° to its shortest bond (to O)", "isotope": "11B", "quadrupole_coupling_size_MHz": 0.254, "highest_NQR_line_MHz": 0.127}, "B2": {"Vzz_1e21_V_per_m2": 2.55, "asymmetry": 0.22, "Vzz_axis": "at 89° to its shortest bond (to O)", "isotope": "11B", "quadrupole_coupling_size_MHz": 2.5, "highest_NQR_line_MHz": 1.26}, "B3": {"Vzz_1e21_V_per_m2": 2.53, "asymmetry": 0.22, "Vzz_axis": "at 89° to its shortest bond (to O)", "isotope": "11B", "quadrupole_coupling_size_MHz": 2.49, "highest_NQR_line_MHz": 1.25}, "O1": {"Vzz_1e21_V_per_m2": -12.7, "asymmetry": 0.89, "isotope": "17O", "quadrupole_coupling_size_MHz": 7.84, "highest_NQR_line_MHz": 2.11}, "O2": {"Vzz_1e21_V_per_m2": 8.12, "asymmetry": 0.16, "isotope": "17O", "quadrupole_coupling_size_MHz": 5.02, "highest_NQR_line_MHz": 1.5}, "O3": {"Vzz_1e21_V_per_m2": 8.22, "asymmetry": 0.16, "isotope": "17O", "quadrupole_coupling_size_MHz": 5.09, "highest_NQR_line_MHz": 1.52}, "O4": {"Vzz_1e21_V_per_m2": 9.95, "asymmetry": 0.38, "isotope": "17O", "quadrupole_coupling_size_MHz": 6.16, "highest_NQR_line_MHz": 1.8}, "O5": {"Vzz_1e21_V_per_m2": 7.64, "asymmetry": 0.27, "isotope": "17O", "quadrupole_coupling_size_MHz": 4.73, "highest_NQR_line_MHz": 1.4}, "O6": {"Vzz_1e21_V_per_m2": 9.0, "asymmetry": 0.42, "isotope": "17O", "quadrupole_coupling_size_MHz": 5.57, "highest_NQR_line_MHz": 1.62}}}, "ground_state": {"method": "r²SCAN+rVV10", "program": "dft", "energy_above_hull_meV_per_atom": 6, "magnetic_order": "none"}, "notes_on_the_results": {"notes": ["By Löwdin's projections, B1's p orbital along the axis of Vzz holds 0.56 electrons, and the two across it 0.57 each on average; B2's p orbital along the axis of Vzz holds 0.52 electrons, and the two across it 0.60 each on average; B3's p orbital along the axis of Vzz holds 0.52 electrons, and the two across it 0.61 each on average. These counts move charge from anions to cations, so they compare only between sites with like neighbours, and to about 0.03 electron. In our tests an imbalance of under 0.2 electron followed the gradient poorly.", "Where the asymmetry is near 1, Vzz's sign and axis say little.", "The remaining notes are on the crystal's structure and ground state.", "Learned potentials relaxed some other structures of this formula and put them higher, and DFT didn't calculate them, so one may still be lower."]}, "run_times": {"this_property": ["r²SCAN+rVV10 single point with electric field gradients (52 atoms, 96 k-points): 19 s on 16 vCPUs (AMD EPYC).", "r²SCAN+rVV10 single point (52 atoms, 96 k-points): 34 s on 16 vCPUs (AMD EPYC).", "Together these used 14 vCPU-minutes."]}}